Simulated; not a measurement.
{"formula": "Sc12Mg3Hf", "space_group": "P4/mmm", "property": "relaxed structure and formation energy", "method": {"name": "r²SCAN", "program": "dft", "known_error": "On alloys and other crystals with few anions or none in our tests, it missed measured formation enthalpies by 0.05 eV per atom and volumes by 1.5% on average. Its competing phases and elements may have used any of our builds. Put on one zero, their energies agreed within 0.13 meV per atom in nine of ten, but about one magnetic run in fifty ended in another state."}, "notes": ["A learned potential took the relaxation's first steps, and DFT finished it. No distortion of lower symmetry was looked for, except any that an order of spins or orbitals brings, so the crystal may be unstable against one.", "The values with spin–orbit coupling rest on a further run, with no atom moved and the spins started along c. All the others leave it out.", "The hull is built from a list of measured and predicted phases of these elements, in the same method. Most of those were relaxed by a learned potential and then loosely by DFT, which in a few left the potential's cell as it was.", "In our tests the cohesive energies of 22 transition metals missed by 0.4 eV per atom on average, and a compound carries its elements' errors in proportion.", "The states at the Fermi level are averaged over about 0.1 eV.", "A label such as Sc1 counts that element's sites, in the structure's order.", "The formation energy is relative to hcp Sc (ferromagnetic in r²SCAN, unlike the real metal; the moments lower that metal by about 40 meV per Sc atom), hcp Mg and hcp Hf.", "Our list of phases has no other structure of this formula, so none was compared.", "r²SCAN can give a metal moments that are too large, or that the real one lacks, and can choose the wrong order."], "caution": "Some of these results are doubtful; see the notes after them.", "structure": {"cell": {"a": 4.61, "c": 18.357}, "sites": [["Sc", "1a", 0, 0, 0], ["Sc", "1b", 0, 0, 0.5], ["Sc", "2g", 0, 0, 0.2478], ["Sc", "4i", 0, 0.5, 0.126], ["Sc", "4i", 0, 0.5, 0.3792], ["Mg", "1c", 0.5, 0.5, 0], ["Mg", "2h", 0.5, 0.5, 0.251], ["Hf", "1d", 0.5, 0.5, 0.5]], "relaxed_in": "r²SCAN", "before_relaxation": {"source": "a calculated one from the Alexandria database", "space_group": "P4/mmm", "cell": {"a": 4.577, "c": 18.278}, "sites": [["Sc", "1a", 0, 0, 0], ["Sc", "1b", 0, 0, 0.5], ["Sc", "2g", 0, 0, 0.249], ["Sc", "4i", 0, 0.5, 0.1252], ["Sc", "4i", 0, 0.5, 0.3795], ["Mg", "1c", 0.5, 0.5, 0], ["Mg", "2h", 0.5, 0.5, 0.2497], ["Hf", "1d", 0.5, 0.5, 0.5]]}}, "values": {"formation_energy_eV_per_atom": 0.047, "energy_above_hull_meV_per_atom": 63, "cohesive_energy_eV_per_atom": 3.69, "band_gap_eV": 0.0, "states_at_fermi_level_per_eV_per_atom": 0.94, "unenhanced_sommerfeld_coefficient_mJ_per_K2_per_mol_of_atoms": 2.22, "density_g_per_cm3": 3.37, "volume_Å3_per_atom": 24.38, "magnetic_order": "antiferromagnetic", "kind_of_order_is_decided_in_this_method": false, "net_moment_μB_per_formula_unit": 0.0, "formation_energy_with_spin_orbit_eV_per_atom": 0.046, "band_gap_with_spin_orbit_eV": 0.0, "states_at_fermi_level_with_spin_orbit_per_eV_per_atom": 0.94, "dimensions_of_bonding": 3, "is_polar": false, "nearest_neighbours_Å": {"Sc–Hf": 3.2, "Sc–Sc": 3.2, "Sc–Mg": 3.25}, "neighbours": {"Sc1, Sc3 and Sc4": "4 Mg at 3.25 to 3.27 Å and 8 Sc at 3.21 to 3.34 Å [cuboctahedron]", "Sc2": "8 Sc at 3.20 Å and 4 Hf at 3.26 Å [cuboctahedron]", "Sc5": "8 Sc (2 at 3.20, 4 at 3.26 and 2 at 3.34 Å), 2 Hf at 3.20 Å and 2 Mg at 3.29 Å [cuboctahedron]", "Mg1 and Mg2": "12 Sc at 3.25 to 3.29 Å [cuboctahedron]", "Hf": "12 Sc (8 at 3.20 and 4 at 3.26 Å) [cuboctahedron]"}, "lowest_mixture_of_other_formulas": [{"formula": "Sc", "share_of_atoms": 0.487}, {"formula": "Sc4Mg3", "space_group": "I4/mmm", "share_of_atoms": 0.438, "formation_energy_eV_per_atom": -0.036, "structure_is_from": "Alexandria"}, {"formula": "ScHf5", "space_group": "P-62m", "share_of_atoms": 0.075, "formation_energy_eV_per_atom": -0.006, "structure_is_from": "the Materials Project"}], "energy_above_that_mixture_meV_per_atom": 63}, "notes_on_the_results": {"notes": ["The magnetic order is undecided, since the lowest states are too close to rank with confidence."]}, "run_times": {"relaxation_and_ground_state": ["The learned potential PET-MAD, first guess at the structure, which DFT may not use (16 atoms): 10 s on 4 vCPUs (AMD EPYC).", "r²SCAN single point, 2 runs (16 atoms): 13 s (144 k-points, light settings) and 50 s (32 k-points, spin-polarised) on 4 vCPUs.", "r²SCAN single point, 39 runs (spin-polarised): from 13 s (16 atoms, 144 k-points, light settings) to 4.7 min (32 atoms, 72 k-points, light settings) on 16 vCPUs, summing to 48 min.", "r²SCAN relaxation, 2 runs (16 atoms, 98 k-points, spin-polarised, 5 steps): 61 s to 1.9 min each on 16 vCPUs (Intel Xeon).", "r²SCAN single point with band energies (32 atoms, 288 k-points, bands at 62 k-points, spin-polarised): 2.8 min on 16 vCPUs (AMD EPYC).", "r²SCAN single point with density of states (32 atoms, 49 k-points, 392-point k-mesh for the density of states, spin-polarised): 90 s on 16 vCPUs (Intel Xeon).", "r²SCAN+SOC single point with density of states (32 atoms, 49 k-points, 392-point k-mesh for the density of states): 5.0 min on 16 vCPUs (AMD EPYC).", "Together these used 16 vCPU-hours."]}}